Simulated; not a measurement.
{"formula": "BaCu2O2", "space_group": "I4_1/amd", "property": "point defect", "of": {"defect": "interstitial Cu"}, "method": {"name": "HSE06 supercell at one k-point, with the atoms held where r²SCAN left them after a search in PBEsol, and corrected for its size", "program": "VASP 6.6.1, with our DFT code for the band gap and the permittivities, and pydefect 0.10.1 for the correction", "known_error": "This sort of defect wasn't checked systematically, but donors' levels deeper than 0.1 eV were 0.3 eV from measured ones on average, and anion vacancies' 0.5 eV."}, "notes": ["Charges from +3 to −3 were calculated, in a supercell of 50 atoms whose images lie 10.0 Å apart. There, at one mean-value k-point, away from Γ, VASP relaxed 13 defect structures with PBEsol, and then, with r²SCAN, the best at each charge that the defect held. A relaxation stops, often at its first step in the second functional, once it is predicted to gain under 4 meV more in the first or 8 meV in the second, and that gain is counted. One that runs out of steps may have up to 50 meV left. The size correction (after Kumagai and Oba) uses a static permittivity of 11.0 to 16.5 by axis.", "Where Cu has a partly filled d or f shell, its levels are less sure, since its structures and spins are r²SCAN's, and a hybrid too can misplace such a shell.", "Only its likeliest places were calculated, so a lower one may have been missed. Only the nearest neighbours are listed, so longer bonds may be left out.", "The remaining notes are on the crystal's structure and ground state.", "r²SCAN puts Cu's and Ag's filled d levels too high, so such a compound's gap is typically 0.8 to 1.5 eV too narrow, and can close."], "caution": "Some of these results are doubtful; see the notes after them.", "structure": {"origin_choice": 2, "cell": {"a": 5.729, "c": 10.033}, "sites": [["Ba", "4a", 0, 0.75, 0.125], ["Cu", "8d", 0, 0, 0.5], ["O", "8e", 0, 0.25, 0.1372]], "relaxed_in": "r²SCAN", "starting_structure": "a measured one from the Crystallography Open Database"}, "values": {"host_band_gap_eV": 2.58, "stable_charges": null, "transition_levels": [{"charges": "+1/-1", "above_valence_band_eV": null, "below_conduction_band_eV": null}]}, "ground_state": {"method": "r²SCAN", "program": "our DFT code", "energy_above_hull_meV_per_atom": 0, "magnetic_order": "none"}, "notes_on_the_results": {"notes": ["VASP then ran HSE06 on three of the defect's structures and on the perfect cell, with the atoms held. Those are the states that were stable in r²SCAN or might become so, and the hybrid hasn't tested any other charge. The valence-band top is the perfect cell's highest level, moved by r²SCAN's step from its k-point to the true top, and the gap of 2.6 eV is HSE06's by our DFT code.", "As the Fermi level rises through the gap, the defect's charge seems to go from +1 to −1. (+1/−1) isn't settled: at a charge of 0, the search for a trapped electron found only one that has at most a quarter of its orbital on any one atom, and whose depth this method can't give. Such a carrier can still be a small polaron that one atom shares with its neighbours. By r²SCAN or r²SCAN+rVV10, with the self-interaction taken out, most that we examined had over two thirds of their orbital on seven atoms. Whatever that state's energy, the charges +1 and −1 cross 2.18 eV above the valence-band top and 0.41 eV below the conduction-band bottom, so the donor level is at least that deep. The charge of −1 may not be stable at all, since the state at a charge of 0 may lie lower.", "Counting from the valence-band top, the study from r²SCAN's energies, in the same gap, has (+1/−1) unsettled at 2.17 eV. Not all of that study's levels are settled.", "At a charge of +1, it has 2 O at 2.04 to 2.11 Å and 3 Cu at 2.31 to 2.35 Å. At a charge of −1, it has 1 O at 2.03 Å and 1 Cu at 2.32 Å, and one Cu atom has moved 1.2 Å away from it.", "HSE06 often makes so wide a gap too narrow, by a few tenths of an eV or, in the widest, by over 2 eV, so levels may lie further from one edge or both than is given, and one just inside the true gap may be missed."]}, "run_times": {"this_property": ["Our DFT code, r²SCAN single point (10 atoms, 75 k-points): 9 s on 4 vCPUs (Intel Xeon Platinum 8259CL).", "Our DFT code, HSE06 single point (10 atoms, 75 k-points): 19 s on 16 vCPUs (AMD EPYC).", "Our DFT code, r²SCAN single point with band energies (10 atoms, 5×5×5 k-mesh, bands at 4 k-points): 8 s on 4 vCPUs (AMD EPYC).", "Our DFT code, r²SCAN DFPT Γ-point phonons, permittivity and Born charges with their ground state (10 atoms, 5×5×5 k-mesh, 5×5×5 k-mesh for the density and further k-points of its own for the field's response): 31 s on 16 vCPUs (AMD EPYC).", "pydefect, finite-size charge corrections, 25 runs: 2 to 5 s each on 4 vCPUs (AMD EPYC), summing to 61 s.", "Its runs, timed or not, include those on the perfect crystal, and the semilocal search for the defect's structures."]}}